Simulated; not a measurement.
{"series": "Binding of Br⁻, to give M(III) with 1 × bromide, at a net charge of +2", "what_changes": "the element M", "about": "These values are gathered from the members' own records, and the series may have further members that aren't given here. A pair of members is compared in the methods that have both. The methods disagree on it if two put it in opposite orders, each by more than any stated margin, and it's otherwise too close to tell if one is within that margin. Signs are counted likewise. A percentage is null where the mean size is within the margin. Agreement between methods doesn't show that they're right.", "quantities": [{"quantity": "log₁₀ K of binding, with 12 outer waters", "methods_and_checks": ["Single points in def2-TZVPD and SMD water, with any CCSD(T) in a local approximation (DLPNO) and near its basis limit, on B3LYP-D4's structures and vibrations of the lowest forms that a learned potential proposed, at 25 °C. Any CCSD(T) has ωB97M-V's outer waters. All methods share their arrangements, which scatter by about 6 kJ/mol a solute, so small differences between members may be chance. Against 553 binding constants that were measured, or follow from measured constants, ωB97M-V's values with 12 outer waters were 2.5 powers of ten off on average (50% of their mean size), with a mean error of +1.8. The other methods' average misses were: PBE0-D3(BJ) 3.3, r²SCAN-D4 2.9, CCSD(T) 2.5 (on 131). Between like-charged cases that differ only in the ion or the ligand, the 2741 changes were off by 67% of their measured mean size, and 92% of the 1754 of a power of ten or more had the right sign. Within one oxidation state, the 2708 changes were off by 67% of their measured mean size, and 92% of the 1736 of a power of ten or more had the right sign. The check of ωB97M-V, whose marks were 2 powers of ten, 50% and 85%, was missed."], "members": [{"member": "Al", "note": "[Al(H₂O)₆]³⁺ + Br⁻ ⇌ [AlBr(H₂O)₅]²⁺ + H₂O.", "ωB97M-V": -6.9, "PBE0-D3(BJ)": -6.9, "r²SCAN-D4": -7.8, "CCSD(T)": -6.2}, {"member": "Sc", "note": "[Sc(H₂O)₇]³⁺ + Br⁻ ⇌ [ScBr(H₂O)₅]²⁺ + 2 H₂O. Its record lists a doubt.", "ωB97M-V": 0.3, "PBE0-D3(BJ)": 3.1, "r²SCAN-D4": 0.9, "CCSD(T)": 2.3}, {"member": "Cr", "note": "[Cr(H₂O)₆]³⁺ + Br⁻ ⇌ [CrBr(H₂O)₅]²⁺ + H₂O.", "ωB97M-V": -2.9, "PBE0-D3(BJ)": -2.3, "r²SCAN-D4": -3.0}, {"member": "Fe", "note": "[Fe(H₂O)₆]³⁺ + Br⁻ ⇌ [FeBr(H₂O)₅]²⁺ + H₂O.", "ωB97M-V": 0.0, "PBE0-D3(BJ)": 0.7, "r²SCAN-D4": 1.1}, {"member": "Co", "note": "[Co(H₂O)₆]³⁺ + Br⁻ ⇌ [CoBr(H₂O)₅]²⁺ + H₂O. Its record lists a doubt.", "ωB97M-V": -0.7, "PBE0-D3(BJ)": 0.1, "r²SCAN-D4": -0.1, "CCSD(T)": 5.1}, {"member": "Ga", "note": "[Ga(H₂O)₆]³⁺ + Br⁻ ⇌ [GaBr(H₂O)₅]²⁺ + H₂O.", "ωB97M-V": -2.6, "PBE0-D3(BJ)": -2.7, "r²SCAN-D4": -3.2, "CCSD(T)": -0.9}, {"member": "Y", "note": "[Y(H₂O)₈]³⁺ + Br⁻ ⇌ [YBr(H₂O)₇]²⁺ + H₂O. Its record lists a doubt.", "ωB97M-V": -2.2, "PBE0-D3(BJ)": -1.9, "r²SCAN-D4": -2.8, "CCSD(T)": -1.1}, {"member": "Ru", "note": "[Ru(H₂O)₆]³⁺ + Br⁻ ⇌ [RuBr(H₂O)₅]²⁺ + H₂O.", "ωB97M-V": 1.2, "PBE0-D3(BJ)": 1.4, "r²SCAN-D4": 1.3}, {"member": "In", "note": "[In(H₂O)₆]³⁺ + Br⁻ ⇌ [InBr(H₂O)₅]²⁺ + H₂O.", "ωB97M-V": 2.4, "PBE0-D3(BJ)": 2.5, "r²SCAN-D4": 2.2, "CCSD(T)": 4.3}, {"member": "La", "note": "[La(H₂O)₉]³⁺ + Br⁻ ⇌ [LaBr(H₂O)₇]²⁺ + 2 H₂O. Its record lists a doubt.", "ωB97M-V": -4.2, "PBE0-D3(BJ)": -2.2, "r²SCAN-D4": -4.0}, {"member": "Ce", "note": "[Ce(H₂O)₈]³⁺ + Br⁻ ⇌ [CeBr(H₂O)₈]²⁺.", "ωB97M-V": -3.3, "PBE0-D3(BJ)": -4.7, "r²SCAN-D4": -3.7}, {"member": "Au", "note": "[Au(H₂O)₄]³⁺ + Br⁻ ⇌ [AuBr(H₂O)₃]²⁺ + H₂O.", "ωB97M-V": 10.8, "PBE0-D3(BJ)": 11.9, "r²SCAN-D4": 9.9, "CCSD(T)": 15.5}, {"member": "Bi", "note": "[Bi(H₂O)₈]³⁺ + Br⁻ ⇌ [BiBr(H₂O)₇]²⁺ + H₂O.", "ωB97M-V": -0.7, "PBE0-D3(BJ)": 0.4, "r²SCAN-D4": -0.5, "CCSD(T)": 2.0}], "agreement": {"margin": 0.5, "all methods": {"on_each_member's_sign": {"agree": 9, "disagree": 2, "too_close_to_tell": 2}, "on_each_pair's_order": {"agree": 60, "disagree": 5, "too_close_to_tell": 13}}, "PBE0-D3(BJ) against ωB97M-V": {"on_each_member's_sign": {"agree": 9, "disagree": 0, "too_close_to_tell": 4}, "on_each_pair's_order": {"agree": 65, "disagree": 3, "too_close_to_tell": 10}, "mean_difference": 0.631, "mean_absolute_difference_as_percent_of_the_mean_size": 29.3, "mean_absolute_difference_in_changes_between_members_as_percent_of_their_mean_size": 25.8}, "r²SCAN-D4 against ωB97M-V": {"on_each_member's_sign": {"agree": 9, "disagree": 0, "too_close_to_tell": 4}, "on_each_pair's_order": {"agree": 68, "disagree": 0, "too_close_to_tell": 10}, "mean_difference": -0.0692, "mean_absolute_difference_as_percent_of_the_mean_size": 17.0, "mean_absolute_difference_in_changes_between_members_as_percent_of_their_mean_size": 16.3}, "CCSD(T) against ωB97M-V": {"on_each_member's_sign": {"agree": 5, "disagree": 2, "too_close_to_tell": 1}, "on_each_pair's_order": {"agree": 23, "disagree": 2, "too_close_to_tell": 3}, "mean_difference": 2.57, "mean_absolute_difference_as_percent_of_the_mean_size": 77.4, "mean_absolute_difference_in_changes_between_members_as_percent_of_their_mean_size": 36.3}}}, {"quantity": "log₁₀ K of binding, with no outer waters", "methods_and_checks": ["Single points in def2-TZVPD and SMD water, with any CCSD(T) in a local approximation (DLPNO) and near its basis limit, on B3LYP-D4's structures and vibrations of the lowest forms that a learned potential proposed, at 25 °C. Each species' form was chosen by ωB97M-V, allowing for outer waters, and so needn't be its lowest without them, or in another method. Against 553 binding constants that were measured, or follow from measured constants, ωB97M-V's values with no outer waters were 9.3 powers of ten off on average (185% of their mean size), with a mean error of +9.3. The other methods' average misses were: PBE0-D3(BJ) 10.0, r²SCAN-D4 10.1, LC-ωPBE-D3(BJ) 10.4, CCSD(T) 9.1 (on 188). Between like-charged cases that differ only in the ion or the ligand, the 2741 changes were off by 121% of their measured mean size, and 93% of the 1754 of a power of ten or more had the right sign. Within one oxidation state, the 2708 changes were off by 120% of their measured mean size, and 93% of the 1736 of a power of ten or more had the right sign. The check of ωB97M-V, whose marks were 2 powers of ten, 50% and 85%, was missed."], "members": [{"member": "Al", "note": "[Al(H₂O)₆]³⁺ + Br⁻ ⇌ [AlBr(H₂O)₅]²⁺ + H₂O.", "ωB97M-V": 2.1, "PBE0-D3(BJ)": 3.0, "r²SCAN-D4": 2.1, "LC-ωPBE-D3(BJ)": 3.4, "CCSD(T)": 2.8}, {"member": "Sc", "note": "[Sc(H₂O)₇]³⁺ + Br⁻ ⇌ [ScBr(H₂O)₅]²⁺ + 2 H₂O. Its record lists a doubt.", "ωB97M-V": 5.4, "PBE0-D3(BJ)": 7.2, "r²SCAN-D4": 5.7, "LC-ωPBE-D3(BJ)": 7.4, "CCSD(T)": 7.4}, {"member": "Cr", "note": "[Cr(H₂O)₆]³⁺ + Br⁻ ⇌ [CrBr(H₂O)₅]²⁺ + H₂O.", "ωB97M-V": 7.9, "PBE0-D3(BJ)": 9.1, "r²SCAN-D4": 9.1, "LC-ωPBE-D3(BJ)": 8.9}, {"member": "Fe", "note": "[Fe(H₂O)₆]³⁺ + Br⁻ ⇌ [FeBr(H₂O)₅]²⁺ + H₂O.", "ωB97M-V": 10.9, "PBE0-D3(BJ)": 12.7, "r²SCAN-D4": 13.8, "LC-ωPBE-D3(BJ)": 12.0}, {"member": "Co", "note": "[Co(H₂O)₆]³⁺ + Br⁻ ⇌ [CoBr(H₂O)₅]²⁺ + H₂O. Its record lists a doubt.", "ωB97M-V": 11.3, "PBE0-D3(BJ)": 12.8, "r²SCAN-D4": 12.6, "LC-ωPBE-D3(BJ)": 12.8, "CCSD(T)": 17.1}, {"member": "Ga", "note": "[Ga(H₂O)₆]³⁺ + Br⁻ ⇌ [GaBr(H₂O)₅]²⁺ + H₂O.", "ωB97M-V": 8.2, "PBE0-D3(BJ)": 9.1, "r²SCAN-D4": 8.5, "LC-ωPBE-D3(BJ)": 8.9, "CCSD(T)": 10.0}, {"member": "Y", "note": "[Y(H₂O)₈]³⁺ + Br⁻ ⇌ [YBr(H₂O)₇]²⁺ + H₂O. Its record lists a doubt.", "ωB97M-V": 2.3, "PBE0-D3(BJ)": 2.9, "r²SCAN-D4": 2.6, "LC-ωPBE-D3(BJ)": 3.0, "CCSD(T)": 3.4}, {"member": "Ru", "note": "[Ru(H₂O)₆]³⁺ + Br⁻ ⇌ [RuBr(H₂O)₅]²⁺ + H₂O.", "ωB97M-V": 12.0, "PBE0-D3(BJ)": 13.6, "r²SCAN-D4": 13.9, "LC-ωPBE-D3(BJ)": 12.3}, {"member": "In", "note": "[In(H₂O)₆]³⁺ + Br⁻ ⇌ [InBr(H₂O)₅]²⁺ + H₂O.", "ωB97M-V": 11.4, "PBE0-D3(BJ)": 12.4, "r²SCAN-D4": 12.1, "LC-ωPBE-D3(BJ)": 11.8, "CCSD(T)": 13.2}, {"member": "La", "note": "[La(H₂O)₉]³⁺ + Br⁻ ⇌ [LaBr(H₂O)₇]²⁺ + 2 H₂O. Its record lists a doubt.", "ωB97M-V": 0.7, "PBE0-D3(BJ)": 2.0, "r²SCAN-D4": 0.6, "LC-ωPBE-D3(BJ)": 2.1}, {"member": "Ce", "note": "[Ce(H₂O)₈]³⁺ + Br⁻ ⇌ [CeBr(H₂O)₈]²⁺.", "ωB97M-V": 3.1, "PBE0-D3(BJ)": 2.7, "r²SCAN-D4": 3.9, "LC-ωPBE-D3(BJ)": 2.4}, {"member": "Au", "note": "[Au(H₂O)₄]³⁺ + Br⁻ ⇌ [AuBr(H₂O)₃]²⁺ + H₂O.", "ωB97M-V": 26.8, "PBE0-D3(BJ)": 28.2, "r²SCAN-D4": 27.5, "LC-ωPBE-D3(BJ)": 26.6, "CCSD(T)": 31.5}, {"member": "Bi", "note": "[Bi(H₂O)₈]³⁺ + Br⁻ ⇌ [BiBr(H₂O)₇]²⁺ + H₂O.", "ωB97M-V": 8.7, "PBE0-D3(BJ)": 10.0, "r²SCAN-D4": 9.5, "LC-ωPBE-D3(BJ)": 9.1, "CCSD(T)": 11.4}], "agreement": {"margin": 0.5, "all methods": {"on_each_member's_sign": {"agree": 13, "disagree": 0}, "on_each_pair's_order": {"agree": 65, "disagree": 3, "too_close_to_tell": 10}}, "PBE0-D3(BJ) against ωB97M-V": {"on_each_member's_sign": {"agree": 13, "disagree": 0}, "on_each_pair's_order": {"agree": 70, "disagree": 0, "too_close_to_tell": 8}, "mean_difference": 1.15, "mean_absolute_difference_as_percent_of_the_mean_size": 14.2, "mean_absolute_difference_in_changes_between_members_as_percent_of_their_mean_size": 8.9}, "r²SCAN-D4 against ωB97M-V": {"on_each_member's_sign": {"agree": 13, "disagree": 0}, "on_each_pair's_order": {"agree": 70, "disagree": 0, "too_close_to_tell": 8}, "mean_difference": 0.854, "mean_absolute_difference_as_percent_of_the_mean_size": 10.2, "mean_absolute_difference_in_changes_between_members_as_percent_of_their_mean_size": 12.7}, "LC-ωPBE-D3(BJ) against ωB97M-V": {"on_each_member's_sign": {"agree": 13, "disagree": 0}, "on_each_pair's_order": {"agree": 65, "disagree": 2, "too_close_to_tell": 11}, "mean_difference": 0.762, "mean_absolute_difference_as_percent_of_the_mean_size": 10.6, "mean_absolute_difference_in_changes_between_members_as_percent_of_their_mean_size": 12.0}, "CCSD(T) against ωB97M-V": {"on_each_member's_sign": {"agree": 8, "disagree": 0}, "on_each_pair's_order": {"agree": 25, "disagree": 0, "too_close_to_tell": 3}, "mean_difference": 2.58, "mean_absolute_difference_as_percent_of_the_mean_size": 27.0, "mean_absolute_difference_in_changes_between_members_as_percent_of_their_mean_size": 23.9}}}, {"quantity": "the product's shortest bond from the centre to that ligand, in Å", "methods_and_checks": ["B3LYP-D4 in C-PCM water, with no outer waters. Each species' form was chosen by ωB97M-V, allowing for outer waters, and so needn't be its lowest without them, or in another method."], "members": [{"member": "Al", "note": "In [AlBr(H₂O)₅]²⁺.", "B3LYP-D4": 2.435}, {"member": "Sc", "note": "In [ScBr(H₂O)₅]²⁺.", "B3LYP-D4": 2.558}, {"member": "Cr", "note": "In [CrBr(H₂O)₅]²⁺.", "B3LYP-D4": 2.448}, {"member": "Fe", "note": "In [FeBr(H₂O)₅]²⁺.", "B3LYP-D4": 2.383}, {"member": "Co", "note": "In [CoBr(H₂O)₅]²⁺.", "B3LYP-D4": 2.375}, {"member": "Ga", "note": "In [GaBr(H₂O)₅]²⁺.", "B3LYP-D4": 2.401}, {"member": "Y", "note": "In [YBr(H₂O)₇]²⁺.", "B3LYP-D4": 2.918}, {"member": "Ru", "note": "In [RuBr(H₂O)₅]²⁺.", "B3LYP-D4": 2.456}, {"member": "In", "note": "In [InBr(H₂O)₅]²⁺.", "B3LYP-D4": 2.543}, {"member": "La", "note": "In [LaBr(H₂O)₇]²⁺.", "B3LYP-D4": 3.122}, {"member": "Ce", "note": "In [CeBr(H₂O)₈]²⁺.", "B3LYP-D4": 3.121}, {"member": "Au", "note": "In [AuBr(H₂O)₃]²⁺.", "B3LYP-D4": 2.414}, {"member": "Bi", "note": "In [BiBr(H₂O)₇]²⁺.", "B3LYP-D4": 2.789}]}]}